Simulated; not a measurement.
{"formula": "BPO4", "space_group": "P3_121", "property": "lattice thermal conductivity", "of": {"temperature_K": 600}, "method": {"name": "the phonons' Boltzmann equation with three-phonon, four-phonon and isotope scattering, and wave-like tunnelling between branches, on forces from r²SCAN", "program": "The DFT code, phono3py 4.13 and FourPhonon 1.3, with our own scripts for the force constants", "known_error": "In our test of r²SCAN near 300 K on 44 crystals that are bonded in three dimensions, it lay typically 13% above single crystals' measured values and 50% above polycrystals', and one in ten was off by a factor of 2."}, "notes": ["The conductivity is a mean over directions, for the perfect lattice as it is at 0 K, whether or not that survives to this temperature.", "The force constants were fitted to the forces in 78 randomly displaced supercells, with Born charges found by perturbation theory with r²SCAN.", "The strongest bonds set the cubic forces' share, which says little of a loosely held atom.", "The carriers' medians are weighted by the heat that each mode carries, and that of the free path needn't be the product of the other two. These medians follow whichever modes still carry the heat, so more scattering can raise them.", "Branches are counted from the lowest at each wavevector.", "The phonons' mesh has 405 wavevectors, and a listed mode's share of the heat is that of all its equivalent wavevectors together. The modes nearest Γ also stand for the longer waves that the mesh misses, so their shares, and those of the lowest frequencies, depend on the mesh. The four-phonon rates are sampled at random, so the lifetime and share of a mode that is scattered mostly that way can be far off.", "Tunnelling between branches is in the conductivity, and is left out of the shares of the heat and of the medians.", "The grains' walls are taken to scatter every phonon. The values by axis within one grain have the bulk crystal's tunnelling.", "An element's sites are numbered in the order in which the structure lists them.", "Wavevectors q are in the reciprocal axes of the conventional cell.", "The remaining notes are on the crystal's structure and ground state.", "A real form can lie above another if it is made at high pressure or temperature. DFT can also misrank two forms, as r²SCAN puts rutile above anatase, and hcp Co above bcc.", "The gap in r²SCAN is typically 20 to 30% too narrow, by our tests."], "caution": "The crystal's structure or ground state is in some doubt; see the notes after the results.", "values": {"conductivity_W_per_m_K": 6.7, "conductivity_by_axis_W_per_m_K": {"a": 5.2, "b": 5.2, "c": 9.7}, "isotopically_pure_conductivity_W_per_m_K": 6.8, "conductivity_in_100_nm_grains_W_per_m_K": 5.4, "conductivity_by_axis_within_one_100_nm_grain_W_per_m_K": {"a": 4.4, "b": 4.4, "c": 7.4}, "frequency_below_which_heat_is_carried_in_100_nm_grains_cm-1": {"50%": 141, "90%": 403}, "percent_of_heat_by_the_lowest_three_branches_in_100_nm_grains": 43, "lattice_thermal_diffusivity_mm2_per_s": 1.9, "isochoric_heat_capacity_MJ_per_m3_K": 3.46, "heat_carriers": {"median_free_path_nm": 12, "median_speed_km_per_s": 4.5, "median_lifetime_ps": 2.5, "percent_of_heat_capacity_that_carries_half_the_heat": 1.1}, "frequency_below_which_heat_is_carried_cm-1": {"50%": 115, "90%": 367}, "percent_of_heat_by_frequency_cm-1": {"0 to 50": 9, "50 to 100": 34, "100 to 150": 20, "150 to 200": 10, "200 to 250": 9, "250 to 300": 3, "300 to 350": 4, "350 to 400": 3, "400 to 450": 2, "450 to 500": 2, "over 500": 4}, "percent_of_heat_by_branch": {"1": 11, "2": 25, "3": 16, "4": 9, "5": 5, "6": 3, "7 to 54": 30}, "modes_that_carry_the_most_heat": [{"branch": 3, "at": "q = (0, 0, 1/5)", "equivalent_wavevectors": 2, "frequency_cm-1": 60, "speed_km_per_s": 8.7, "lifetime_ps": 26, "percent_of_heat": 5.5}, {"branch": 2, "at": "q = (1/9, 0, 0)", "equivalent_wavevectors": 6, "frequency_cm-1": 58, "speed_km_per_s": 6.4, "lifetime_ps": 11, "percent_of_heat": 5.4}, {"branch": 3, "at": "q = (1/9, 0, 0)", "equivalent_wavevectors": 6, "frequency_cm-1": 70, "speed_km_per_s": 7.2, "lifetime_ps": 6.7, "percent_of_heat": 4.3}, {"branch": 2, "at": "q = (0, 1/9, 1/5)", "equivalent_wavevectors": 6, "frequency_cm-1": 64, "speed_km_per_s": 5.4, "lifetime_ps": 14, "percent_of_heat": 4.0}, {"branch": 2, "at": "q = (0, 0, 1/5)", "equivalent_wavevectors": 2, "frequency_cm-1": 43, "speed_km_per_s": 6.8, "lifetime_ps": 30, "percent_of_heat": 3.9}, {"branch": 2, "at": "q = (1/9, 0, 1/5)", "equivalent_wavevectors": 6, "frequency_cm-1": 62, "speed_km_per_s": 5.6, "lifetime_ps": 9.9, "percent_of_heat": 3.0}, {"branch": 1, "at": "q = (1/9, 0, 0)", "equivalent_wavevectors": 6, "frequency_cm-1": 44, "speed_km_per_s": 4.5, "lifetime_ps": 8.6, "percent_of_heat": 2.2}, {"branch": 2, "at": "q = (1/9, 1/9, 0)", "equivalent_wavevectors": 6, "frequency_cm-1": 102, "speed_km_per_s": 5.9, "lifetime_ps": 7.3, "percent_of_heat": 2.1}], "heat_capacity_weighted_anharmonic_linewidth_percent_of_frequency": 2.4, "cubic_forces_at_classical_thermal_displacements_percent_of_harmonic": 17, "four_phonon_percent_of_heat_carrying_phonons_scattering": 21, "tunnelling_percent_of_conductivity": 14}, "structure": {"cell": {"a": 4.477, "c": 9.943}, "sites": [["B", "3a", 0.4661, 0, "1/3"], ["P", "3b", 0.4654, 0, "5/6"], ["O", "6c", 0.1232, 0.7183, 0.7764], ["O", "6c", 0.1358, 0.7293, 0.2812]], "relaxed_in": "r²SCAN", "starting_structure": "a measured one from the Crystallography Open Database"}, "ground_state": {"method": "r²SCAN", "program": "dft", "energy_above_hull_meV_per_atom": 27, "magnetic_order": "none"}, "notes_on_the_results": {"notes": ["The conductivity would be 28% higher without four-phonon scattering, and unchanged in the relaxation-time approximation.", "Our own correction for the longest sound waves, which phono3py's mesh samples poorly, gives 11% of the conductivity.", "Tunnelling isn't calculated again for the mean values without four-phonon scattering, with one isotope of each element and in grains, but is held at 0.96 W/(m K).", "By the fitted force constants, the lowest optical mode at Γ is 93 cm⁻¹, moving the atoms mostly perpendicular to c, with 78% of its kinetic energy on O (40% on O2 and 38% on O1) and 16% on P; and the lowest mode of the waves that double the cell, at A, is 79 cm⁻¹, moving the atoms mostly perpendicular to c, with 67% of its kinetic energy on O (34% on O2 and 33% on O1) and 24% on P.", "A separate calculation of its harmonic spectrum, by frozen waves, found no imaginary mode at its own wavevectors.", "The remaining notes are on the crystal's structure and ground state.", "The crystal lies 27 meV per atom above another structure of this formula, a measured one (COD 1010299) in space group I-4."]}, "run_times": {"this_property": ["Drawing of randomly displaced supercells: 2 s on 4 vCPUs (AMD EPYC).", "r²SCAN single point, 66 runs: from 5 s (72 atoms, 6 k-points) to 16 s (90 atoms, 6 k-points) on 16 vCPUs (AMD EPYC), summing to 11 min.", "r²SCAN single point, 16 runs (54 atoms): from 12 s (6 k-points) to 19 s (2×2×2 k-mesh) on 4 vCPUs (AMD EPYC), summing to 3.8 min.", "r²SCAN DFPT permittivity and Born charges with their ground state (18 atoms, 75 k-points, further k-points of its own for the field's response): 8 s on 16 vCPUs (AMD EPYC).", "phono3py and FourPhonon, phonon Boltzmann transport with three-phonon scattering and randomly sampled four-phonon processes, after a fit of force constants to given forces (18 atoms, 405 three-phonon q-points): 3.1 min on 16 vCPUs (Intel Xeon).", "Together these used 3.9 vCPU-hours."]}}